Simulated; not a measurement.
{"formula": "Ca2Ir2Ga3Al", "space_group": "Cm", "property": "optical response and colour of a metal", "method": {"name": "r²SCAN", "program": "dft", "known_error": "In our tests on 21 metals, its reflectance near 633 nm missed the measured one by 4 percentage points in the median, but by 19 to 28 in copper, TiN and AuAl₂, and in an earlier test by 38 in VN."}, "notes": ["The spectrum is that of independent particles, without local fields or spin–orbit coupling. The free electrons' damping isn't calculated, but taken as 0.1 eV. The transitions between bands are smeared by 0.1 eV, and their lifetimes, which would smooth peaks and dips, are left out.", "A reflectance is a flat surface's at normal incidence, and the colour is that of its mirror reflection in daylight. They and ε are means over polarisations. The film is free-standing and has that mean ε, and the sunlight is AM1.5G. The sphere is far smaller than the wavelength, and a value for a range is a mean over photon energy.", "The lowest plasmon is taken as the first energy at which ε₁ rises through zero with an ε₂ under 2, or under 5 if that zero is sharp. The strongest peak of energy loss can lie far higher. Over 8 eV ε₁ often grazes zero, so the plasmon can be many eV wide, and another zero could have counted. Its energy hasn't been tested against measurement."], "structure": {"cell": {"a": 10.533, "b": 4.145, "c": 7.15, "beta": 90.45}, "sites": [["Ca", "2a", 0, 0, 0], ["Ca", "2a", 0.1218, 0, 0.5061], ["Ir", "2a", 0.2739, 0, 0.0044], ["Ir", "2a", 0.8448, 0, 0.5064], ["Ga", "2a", 0.3981, 0, 0.3098], ["Ga", "2a", 0.3988, 0, 0.6984], ["Ga", "2a", 0.7186, 0, 0.8093], ["Al", "2a", 0.7325, 0, 0.1953]], "relaxed_in": "r²SCAN", "starting_structure": "a calculated one from the Open Quantum Materials Database"}, "values": {"unscreened_plasma_energy_of_free_electrons_eV": 4.74, "least_unscreened_plasma_energy_over_polarisations_eV": 2.62, "polarisation_of_plasmon_and_onset": "in the direction in which the crystal conducts best", "lowest_plasmon_eV": 14.61, "interband_onset_eV": null, "reflectance_percent": {"450 nm": 45, "550 nm": 54, "633 nm": 61, "650 nm": 61}, "permittivity_at_633_nm": {"ε1": -9.4, "ε2": 13}, "interband_ε2": {"0.5 eV": 45, "0.75 eV": 28, "1 eV": 27, "1.25 eV": 22, "1.5 eV": 21, "2 eV": 11, "3 eV": 8.9, "5 eV": 4.9}, "plasmonic_quality_−ε1/ε2_at_633_nm": 0.74, "colour_CIELAB": {"L*": 78, "a*": 3, "b*": 9, "C*": 10}, "sunlight_absorbed_by_an_opaque_piece_percent": 41, "daylight_through_a_10_nm_film_percent": 40, "width_of_hyperbolic_range_eV": 0.0, "absorption_of_a_small_sphere_in_water_um2_per_um3": {"400 to 700 nm": 23, "700 to 1350 nm": 5.9}, "mean_interband_ε2_from_800_to_2500_nm": 27}, "ground_state": {"method": "r²SCAN", "program": "dft", "energy_above_hull_meV_per_atom": 84, "magnetic_order": "none"}, "notes_on_the_results": {"notes": ["The free electrons' plasma energy is 4.74 eV (5.5 along b, 5.5 along c and 2.6 along a). The plasmon is given for light polarised in the direction in which the crystal conducts best. That polarisation's ε₁ first rises through zero at 4.73 eV, but with an ε₂ of 4.5 that is too damped to count as a plasmon. With such a loss a zero counts only if its width is under a fifth of its energy, and this one's width is 1.50 eV. The lowest zero that is sharp, or has little loss, is the plasmon at 14.61 eV.", "Up to 8 eV, the mean ε₂ of the transitions between bands has a local peak of 6.2 at 6.7 eV. For light polarised in the direction in which the crystal conducts best, the ε₂ of the transitions between bands is already over 1 at 0.3 eV, the lowest energy that is looked at, so no onset is given. A clear window, in which it stays under 1 just above the plasmon, is looked for only where the plasmon lies under 5 eV.", "At 633 nm, by axis, ε is −19 + 16i along b, −11 + 13i along c and 2.0 + 9.9i along a. Depending on the polarisation, the reflectance runs from 39 to 77%, a contrast of 39 points by the unrounded values.", "The absorption of a small sphere of it in water has no strong, clear peak between 0.5 and 5 eV, but rises to 71 μm² per μm³ by 5 eV. The sphere's plasmon needs ε₁ near −3.5 and a small ε₂.", "From 1.61 eV to 3.77 eV, ε₁ is negative for one polarisation and positive for another, and that is the widest of several such stretches. But to count as hyperbolic it has to be larger in size than ε₂ in both, and no such range is 0.05 eV wide. Within that stretch it comes nearest at 2.36 eV, where ε is −7.2 + 7.8i along b and 5.6 + 10i perpendicular to the bc plane."]}, "run_times": {"this_property": ["r²SCAN single point with independent-particle optics (8 atoms, 384 k-points, 116 bands, k·p interpolation between the k-points): 3.0 min on 4 vCPUs (AMD EPYC)."]}}